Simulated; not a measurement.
{"property": "binding of a point defect to a dislocation", "host": "BN", "host_structure": "zinc-blende", "dislocation": "perfect screw dislocation", "burgers_vector": "1/2⟨110⟩, 2.55 Å long", "line": "⟨110⟩", "form": "another bonding, which relaxed from the start 'shuffle set, in the middle of a six-membered ring' (rings as seen along the line)", "defect": "interstitial Ni", "series": ["Interstitials at the perfect screw dislocation (glide set) in c-BN, by defect", "Interstitial Ni at the dislocations of c-BN, by dislocation"], "definition": "The defect's energy in the perfect crystal less that at its best place found at the core, each over the same cell without it, so that a positive value means attraction. The defect is defined by the atoms added and removed, and may take any shape. The main value has the Fermi level at the middle of each method's own gap, and on each side the charge that HSE06 makes stable there, among those found. The cores' own bands keep their filling.", "cell": "A periodic cell of 576 atoms, 10.2 Å long along the line, has two straight dislocations of opposite sign. Each lies 13 Å from the nearest other, and the cell was strained to cancel its mean stress, except along the line. They were begun undissociated, and the cell is too small for widely split partials. One dislocation takes the defect.", "method": "Plane-wave PAW DFT in our DFT code, at 0 K, with no vibrations or spin–orbit coupling. Every run has a cutoff of 330 eV (the middle of its fade, and below the program's default for many elements) and Gaussian smearing of 0.01 eV. r²SCAN relaxed the structures, at its own lattice. The values in HSE06 and a dielectric-dependent r²SCAN hybrid (22.4% exact exchange, which is 1/ε∞ in r²SCAN) are single points on those. Each supercell's energy follows our DFT code's search for lower electronic states, magnetic ones included. The reference is a perfect supercell of 576 atoms with the same length along the line. Forces are under 0.02 eV/Å, at the k-point (¼, ¼, ¼). Charged cells have Kumagai and Oba's correction, with r²SCAN's static permittivity (a mean of 6.9), and the two cells are aligned by the potential at the atoms farthest from the cores. A charge counts only where our own test finds its carriers bound to the defect, and not spread through the cell or along a core. A carrier that only a hybrid's own relaxation would trap is missed.", "search": "At the core the learned potential PET-OMat made 91 relaxations, from unlike hollows and other places and from random leaps. At each charge of the main search another learned potential relaxed 71 starts. In 288 more in all, the interstitial had changed places with a near atom. DFT relaxed 26 structures: the lowest of those, and at other charges its own lowest. The perfect crystal was searched likewise, with 22 in DFT.", "known_errors": "This kind of calculation missed its small check against measurements. In Si, r²SCAN binds neutral O 44% and neutral B 90% more strongly than measured, and neutral Au 53% more weakly, though measurements average over sites. A weaker check of sites, mostly against images of nitride alloys, passed with 9 of 10: in eight cases in GaN, AlN and diamond (four from one experiment) r²SCAN puts the solute on the observed side of the core, as its size alone would, and in GaN it picks the dislocation that gathers more Al, but not the one that gathers more Mg. Binding energies in other hosts, and the charge levels, are unchecked. In 15 repeats, a cell with 1.8 times the atoms changed r²SCAN's binding by 0.025 eV (3%) on average, and by up to 0.08 eV (20%) for a charged dopant in GaAs. In 5, a longer line changed it by 0.016 eV (1%) on average. In 29 random cases, two searches from different seeds, one twice as wide and neither with exchanges of atoms, gave main values within 0.05 eV in 25. For a vacancy and an interstitial in SiC they differed by 0.6 and 0.7 eV (19 and 66%). In 6 cases the energy at some charge differed by over 0.1 eV, so the other charges and the levels are less sure. On 67 bindings in 14 semiconductors, r²SCAN in VASP differed by 0.024 eV (2%) on average, and at most by 0.18 eV (43%), for Cu in InP. That leaves out five in which VASP ended in another spin state, and those in which it gave no value. In 58 tests of r²SCAN, PBEsol and RPBE on small cells, these settings gave forces within 0.5% of those at 600 eV with the default cores.", "doubts": ["Some of these results are doubtful; see the notes after them."], "charge": {"at_the_core": 1, "in_the_perfect_crystal": 0}, "binding_energy_eV": {"r²SCAN": 5.22, "HSE06": 5.58, "dielectric-dependent r²SCAN hybrid": 5.79}, "agreement": "All find attraction. They span 0.57 eV, or 10% of their mean size.", "by_charge": {"+2": {"r²SCAN at the core": "6 N + 6 B at 1.82–2.25 Å, 0.0 μB, but not stable while the clean core is neutral, so the core itself may hold these carriers", "r²SCAN in the perfect crystal": "4 B + 6 N at 1.80–1.91 Å, 2.0 μB"}, "+1": {"r²SCAN at the core": "6 N + 6 B at 1.87–2.14 Å, 1.0 μB", "r²SCAN in the perfect crystal": "4 N + 2 B at 1.62–2.01 Å, 1.0 μB", "binding_eV": {"r²SCAN": 6.39, "HSE06": 6.5}}, "0": {"r²SCAN at the core": "3 N + 4 B at 1.75–2.09 Å, 0.0 μB", "r²SCAN in the perfect crystal": "4 N + 5 B at 1.69–2.11 Å, 0.0 μB", "binding_eV": {"r²SCAN": 5.44, "HSE06": 5.44}}, "−1": {"r²SCAN at the core": "4 N + 1 B at 1.83–1.97 Å, 1.0 μB", "r²SCAN in the perfect crystal": "5 B + 4 N at 1.69–2.08 Å, 1.0 μB, and metastable, as freeing carriers to a band gains 0.36 eV"}, "−2": {"r²SCAN at the core": "4 N + 3 B at 1.85–2.09 Å, 0.0 μB", "r²SCAN in the perfect crystal": "1 B + 4 N at 1.80–1.93 Å, 0.0 μB", "binding_eV": {"r²SCAN": 9.1, "HSE06": 9.08}}}, "charge_levels": {"about": "Transitions between the charges that count, in eV above the perfect crystal's valence edge, so with no shallow, hydrogen-like ones. HSE06 has only the charges that r²SCAN makes stable, or nearly so, in or near its gap, at the core or in the crystal. The core's are given only within the window in which the clean core stays neutral, as judged by the clean array's bands and by opening or forming a bond to trap two carriers, with like trials of one.", "r²SCAN": {"crystal's_gap": 5.0, "in_the_perfect_crystal": {"+2/+1": 0.95, "+1/0": 1.32, "0/−2": 4.8}, "window": [1.66, 3.68], "at_the_core": {"+1/0": 2.27, "0/−2": 2.97}, "binding_eV_with_the_Fermi_level_at_the_window's_ends": [6.06, 6.87]}, "HSE06": {"crystal's_gap": 5.79, "in_the_perfect_crystal": {"+2/+1": 1.61, "+1/0": 1.97, "0/−2": 5.38}, "window": [1.71, 4.51], "at_the_core": {"+1/0": 3.03, "0/−2": 3.56}, "binding_eV_with_the_Fermi_level_at_the_window's_ends": [6.5, 7.34]}}, "by_place": {"about": "r²SCAN's binding at each unlike place that it relaxed, with the charge 0 there and in the perfect crystal.", "columns": ["x from the core's middle (Å)", "y", "the clean site's volume (% over the crystal's)", "nearest atoms", "binding (eV)"], "rows": [[-0.8, -2.8, 3.2, "3 N + 4 B at 1.75–2.09 Å", 5.44], [-0.8, -0.9, 5.7, "5 B + 5 N at 1.82–2.20 Å", 5.31], [0.6, 1.1, 5.8, "7 B + 6 N at 1.86–2.31 Å", 5.28], [0.5, 1.0, 7.4, "5 N + 5 B at 1.86–2.20 Å", 4.97], [0.9, 2.1, 3.7, "4 N + 1 B at 1.80–1.99 Å", 4.88], [1.1, 0.4, 4.7, "4 B + 4 N at 1.78–2.09 Å", 4.77], [0.6, -0.7, 5.8, "3 N + 4 B at 1.83–2.11 Å", 4.25]]}, "structures_in_r²SCAN": {"about": "Of the main states. Atoms are given in Å from the guest, with z along the line, and at the core y normal to {111}. The crystal's nearest neighbours are 1.56 Å apart. An interstitial's clean site is the six nearest atoms of the clean cell. A Löwdin charge depends on its basis, and suits only a comparison of the two places.", "clean_core": {"period_ang": 2.55, "in_5.11_ang_of_line": {"rings_of_3_4_5_or_7_atoms": {}, "atoms_without_their_four_usual_neighbours": {"B bonded to 3 N": 2, "N bonded to 3 B": 2}}, "shortest_and_longest_bonds_ang": {"B–N": [1.35, 1.72]}, "least_and_greatest_bond_angle_deg": [99, 122]}, "at_the_core": {"ang_from_the_core's_middle": 1.2, "clean_site's_Voronoi_volume_percent_over_the_crystal's": 5.7, "electron's_potential_energy_at_the_clean_site_over_the_far_atoms'_eV": 0.42, "nearest_atoms": "6 N + 6 B at 1.87–2.14 Å", "host_atoms_that_moved_over_0.3_bonds": 3, "Lowdin_charge_e": 1.04, "moment_added_to_the_cell_muB": 1.0, "guest's_Hirshfeld_moment_muB": 0.59, "charge_correction_eV": 0.15, "atoms": ["Ni 0.00 0.00 0.00", "N -0.21 -1.38 1.25", "N 1.24 0.72 -1.22", "B -1.37 -0.59 -1.24", "B 0.11 1.54 1.21", "N -0.22 -1.34 -1.48", "B 1.24 -0.82 -1.36", "B 1.23 -0.83 1.39", "N 1.20 0.73 1.49", "B -1.35 -0.60 1.45", "N -1.32 0.96 1.32", "B 0.13 1.51 -1.50", "N -1.32 0.96 -1.39", "N 1.96 -1.33 0.01", "B -2.07 1.48 -0.03"]}, "in_the_perfect_crystal": {"nearest_atoms": "4 N + 5 B at 1.69–2.11 Å", "host_atoms_that_moved_over_0.3_bonds": 0, "Lowdin_charge_e": 0.93, "moment_added_to_the_cell_muB": 0.0, "relaxation_volume_from_the_cell's_pressure_ang3": 15.4, "atoms": ["Ni 0.00 0.00 0.00", "N 0.12 -1.67 0.20", "B -0.85 -0.68 -1.47", "N -0.76 1.06 1.31", "B -0.70 -1.08 1.33", "N 1.52 1.05 0.00", "B 1.51 -1.07 0.06", "N -0.80 0.94 -1.39", "B -1.53 1.45 0.02", "B 0.78 1.45 -1.32", "B 0.76 1.48 1.31"]}}, "notes_on_the_results": {"doubts": ["Atoms over two bonds from the defect moved by up to 0.5 Å, so the core has shifted or been rebuilt, and the value holds for one defect in each 10 Å of line."]}, "run_times": ["r²SCAN relaxation of the host alone in the dipole's cell, with a search for lower electronic states, in our DFT code (576 atoms): 15 s on one H100.", "a search of a defect's sites and shapes, with the learned potential PET-OMat, 2 runs (576 atoms): 1,009 to 1,026 s each on 16 vCPUs (AMD EPYC 9755).", "r²SCAN relaxation of the defect in the dipole's cell, with a search for lower electronic states, in our DFT code, 26 runs (577 atoms): 23 to 63 s each on one H100.", "relaxations with a learned potential, and not DFT, 19 runs (577 atoms): 11 to 45 s each on one shared H100.", "r²SCAN relaxation of the host after the guest has left, in the dipole's cell, with a search for lower electronic states, in our DFT code, 8 runs (576 atoms): 15 to 69 s each on one H100.", "HSE06 single point of the defect in the dipole's cell, with a search for lower electronic states, in our DFT code, 4 runs (577 atoms): 27 to 40 s each on one H100.", "HSE06 single point of the host alone in the dipole's cell, with a search for lower electronic states, in our DFT code (576 atoms): 22 s on one H100.", "r²SCAN relaxation of carriers that the clean core traps, in the dipole's cell, with a search for lower electronic states, in our DFT code, 8 runs (576 atoms): 23 to 86 s each on one H100.", "HSE06 single point of carriers that the clean core traps, in the dipole's cell, with a search for lower electronic states, in our DFT code (576 atoms): 24 s on one H100.", "dielectric-dependent r²SCAN hybrid single point of the defect in the dipole's cell, with a search for lower electronic states, in our DFT code (577 atoms): 48 s on one H100.", "dielectric-dependent r²SCAN hybrid single point of the host alone in the dipole's cell, with a search for lower electronic states, in our DFT code (576 atoms): 36 s on one H100.", "r²SCAN relaxation of the host alone in the perfect supercell, with a search for lower electronic states, in our DFT code (576 atoms): 13 s on one H100.", "r²SCAN relaxation of the defect in the perfect supercell, with a search for lower electronic states, in our DFT code, 22 runs (577 atoms): 19 to 45 s each on one H100.", "HSE06 single point of the defect in the perfect supercell, with a search for lower electronic states, in our DFT code, 4 runs (577 atoms): 26 to 28 s each on one H100.", "HSE06 single point of the host alone in the perfect supercell, with a search for lower electronic states, in our DFT code (576 atoms): 31 s on one H100.", "dielectric-dependent r²SCAN hybrid single point of the defect in the perfect supercell, with a search for lower electronic states, in our DFT code (577 atoms): 36 s on one H100.", "dielectric-dependent r²SCAN hybrid single point of the host alone in the perfect supercell, with a search for lower electronic states, in our DFT code (576 atoms): 41 s on one H100."]}